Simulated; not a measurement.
{"formula": "Nb7B6C3", "space_group": "Cmmm", "property": "orbital make-up of the electronic states", "method": {"name": "r²SCAN, with Löwdin's projections of the states", "program": "our DFT code", "known_error": "In our tests on 61 crystals, our DFT code and VASP agreed within 0.05 eV on a centre and 1 point on a share nine times in ten, but another choice of orbitals often changes a share by 10 to 60% of itself, and typically moves a centre by 0.1 eV, or by 0.3 for an early metal's d and 0.7 for a metal's p."}, "notes": ["Our DFT code projects the states on free atoms' orbitals, made orthogonal by Löwdin's method, and our own script averages over energy, so counts and shares are approximate.", "A shell's centre is the mean energy of the middle 80% of its filled states, over all its element's atoms, and its marks are the means around their 10% and 90% points. Its count includes its share of the bonds, so a formally empty shell has one too.", "Energies are from the Fermi level, and states are counted down to −17 eV. A shell may have gaps between its marks, so its centre is a mean and needn't be a level. Weight in a distant band can pull a mark far out, and the centre too.", "Densities of states are of both spins, and are converged to about 5%, except beside narrow peaks and in dips. Those at the Fermi level are averaged over about 0.1 eV, so beside a steep edge they take in its tail.", "The rest of the states lies in shells that aren't named, such as most elements' outer s, or in no orbital, as between the atoms. Most metals' empty p shells aren't projected on, so their neighbours' counts and shares take in part of that weight."], "structure": {"cell": {"a": 3.136, "b": 33.154, "c": 3.246}, "sites": [["Nb", "2a", 0, 0, 0], ["Nb", "4i", 0, 0.1306, 0], ["Nb", "4i", 0, 0.2905, 0], ["Nb", "4j", 0, 0.4323, 0.5], ["B", "4j", 0, 0.1817, 0.5], ["B", "4j", 0, 0.2365, 0.5], ["B", "4j", 0, 0.3478, 0.5], ["C", "2c", 0.5, 0, 0.5], ["C", "4i", 0, 0.066, 0]], "relaxed_in": "r²SCAN", "starting_structure": "a measured one from the Crystallography Open Database"}, "values": {"filled_shells": {"Nb 4d": {"electrons_per_atom": 4.0, "centre_eV": null, "lower_mark_eV": null, "upper_mark_eV": -0.8}, "B 2p": {"electrons_per_atom": 2.4, "centre_eV": null, "lower_mark_eV": null, "upper_mark_eV": -2.7}, "C 2p": {"electrons_per_atom": 3.2, "centre_eV": -4.28, "lower_mark_eV": -6.1, "upper_mark_eV": -1.8}}, "states_at_the_fermi_level_per_eV_per_atom": 0.18, "mean_states_per_eV_per_atom_in_ranges_from_the_fermi_level": {"−1.5 to 0 eV": 0.29, "−0.3 to 0 eV": 0.2, "0 to 0.3 eV": 0.18, "0 to 1.5 eV": 0.34}, "shares_at_the_fermi_level_percent": {"Nb 4d": 79, "C 2p": 9, "B 2p": 9, "the rest": 3}, "states_at_the_fermi_level_per_eV_per_atom_of_its_element": {"Nb 4d": 0.32, "B 2p": 0.04, "C 2p": 0.087}}, "ground_state": {"method": "r²SCAN", "program": "our DFT code", "energy_above_hull_meV_per_atom": 0, "magnetic_order": "none"}, "notes_on_the_results": {"notes": ["Part of Nb 4d lies far down, among the s bands, which pull its lower mark down to −9.2 eV, and can pull its centre too, which comes out at −3.97 eV, so neither is given as a value.", "Part of B 2p lies far down, among the s bands, which pull its lower mark down to −9.9 eV, and can pull its centre too, which comes out at −5.45 eV, so neither is given as a value.", "Within 1.5 eV of the Fermi level the density of states, per eV and atom and averaged over about 0.1 eV, is highest (0.48) at +1.45 eV. Within 1.5 eV of the Fermi level it is lowest (0.17) at +0.05 eV."]}, "run_times": {"this_property": ["Our DFT code, r²SCAN single point with density of states (16 atoms, 11×11×11 k-mesh, 8,820-point k-mesh for the density of states): 62 s on 16 vCPUs (AMD EPYC)."]}}